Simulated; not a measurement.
{"step": "Co(iPr-amd)* → Co(CH3CH(CH2)NC(CH3)NCH(CH3)CH3)* + H*", "abbreviations": {"iPr-amd": "N,N'-diisopropylacetamidinate, C8H17N2"}, "face": "CoAl(110)", "about": "Part of a network of reactions for the thermal atomic layer deposition of CoAl on itself. The slab was cut from the crystal at rev-vdW-DF2's lattice (a = 2.839 Å), and is 6.2 Å thick, with its lowest 50% of atoms held and Al and Co outermost. It's the face that NiAl and RhAl have lowest in rev-vdW-DF2, and its surface energy is 5% above that of CoAl's own lowest, (210), at the middle of the film's range of chemical potentials. In rev-vdW-DF2's tests of this slab with Cl, CO and an adatom, a finer k-mesh than the energies' moved an energy of adsorption by up to 0.02 eV (0.8%), a wider cell (where the site was the same) by 0.006 eV (0.3%), and more held layers by 0.04 eV (1.9%), where the percentages are of those energies' mean size. The clean slab has no moment in rev-vdW-DF2, but r²SCAN+rVV10 has a magnetic state that is 41 meV an atom lower, which isn't used.", "method": "Plane-wave PAW DFT in our DFT code. rev-vdW-DF2 made the structures and vibrations, from starts that learned potentials proposed, and r²SCAN+rVV10, optB88-vdW and RPBE are single points on those structures. optB88-vdW is close kin to rev-vdW-DF2, so their agreement shows little, and RPBE has no dispersion, so it binds large fragments too weakly. A star marks what is adsorbed. Each fragment is alone in its cell on a clean face, where a film that grows is crowded and rough. Energies are electronic, with no zero-point energy unless they say so. The slab is Al56Co56, with its lowest 56 atoms held, in a cell of 1.60 nm² by 25 Å, with a dipole correction. Its k-mesh is 2×2 shifted for structures and 2×2 shifted for energies, which are extrapolated from a Gaussian smearing of 0.2 eV. Each energy had a search for lower electronic states. rev-vdW-DF2's also tested for a magnet, and the other methods have spin only where it found one. Wavenumbers are with the slab held still, so by the reduced mass the stretch of a bond to one of its atoms is too low, by up to about half where that atom is much the lighter. Reactants and products are each at their lowest found, and apart, from runs that aren't among those timed here. Atoms count as bonded within 1.22 times the sum of their covalent radii plus 0.1 Å, and hollows of different stacking aren't told apart.", "search": "The learned potential PET-MAD began 18 scans and 40 guesses with the bonds half made, and refined the lowest, which it also tried at 24 other places. Another learned potential climbed from 32 copies of the lowest tops. DFT tried 4 of the lowest paths, and a lower one may exist. Moves between sites and conformers are taken to be faster than the step. One calculator jumped between all these structures, which is the likely cause of any warning on its trajectory's energy.", "known_errors": ["Against 15 barriers of small molecules on Ru, Rh, Ir and NiAl, derived from measurements (three are those of functionals that match molecular beams, one of them RPBE), the mean absolute error was 0.41 eV (46% of the mean size) in rev-vdW-DF2, 0.50 (55%) in r²SCAN+rVV10, 0.35 (39%) in optB88-vdW and 0.16 (18%) in RPBE. On average rev-vdW-DF2 put the 7 from the gas 0.56 eV (77%) too low, the 5 splittings on the surface 0.29 eV (31%) too low and the 3 recombinations 0.28 eV (22%) too high. In rev-vdW-DF2, 29 differences between them of over 0.2 eV (0.87 on average) were 58% off, and 86% had the right sign. So rev-vdW-DF2 missed our pass mark (0.2 eV and 25%, with differences under 50% off and 85% right in sign). RPBE met it. Trends between faces are barely tested. No measured case had a halogen, a precursor or a large ligand, or was on Mo or a silicide.", "In all 26 whole reactions that were checked against tabulated enthalpies (of metal halides, carbonyls and RuO₄), all four methods put the way from the gaseous precursor to the film too far uphill, by a mean 1.6 to 1.9 eV a molecule (47% to 57% of the mean size). Their spread doesn't show this error, and how it's shared among the steps is unknown.", "A random 162 steps were searched again on PET-MAD alone, about three times as hard and from another seed. In rev-vdW-DF2 its top was over 0.1 eV lower (about 14% of a typical barrier) in 24, and that much higher in 11. Only 10 of the lower ones were converged saddles that lead to the products, and those were at most 0.5 eV lower.", "As a test of the program alone, VASP made r²SCAN+rVV10 single points on the same structures for 1099 steps of smaller fragments without spin. Its barriers differed from our DFT code's by a mean 0.004 eV (0.6% of their mean size), and by at most 0.03."], "outcome": "The top is a saddle that was converged on DFT's forces, with a negative curvature along its mode. DFT relaxations from its two sides gave the structures before and after it. Those could stop at 0.05 eV/Å, so either may be a shelf and no true minimum.", "top_above_the_reactants_eV": {"rev-vdW-DF2": 0.82, "r²SCAN+rVV10": 0.76, "optB88-vdW": 0.9, "RPBE": 0.32, "range": "0.58 eV, 83% of their mean size (0.14 eV without RPBE)"}, "reaction_energy_eV": {"rev-vdW-DF2": -0.32, "r²SCAN+rVV10": -0.32, "optB88-vdW": -0.21, "RPBE": -0.45, "range": "0.24 eV, 74% of their mean size (0.11 eV without RPBE)", "signs": "agree"}, "rates": {"about": "By transition-state theory, at kT/h over the highest in free energy of the top and the two sides, with no tunnelling, diffusion or count of equivalent paths. Where two fragments meet, a constant is per site, and is to be multiplied by both coverages. The adsorbate's atoms vibrate harmonically on a rigid slab, with imaginary modes and those under 50 cm⁻¹ raised to that, which understates the entropy of what is loosely bound.", "°C": [200, 300, 400], "forward": {"rev-vdW-DF2_zero_point_change_to_the_top_eV": -0.17, "rev-vdW-DF2_prefactor_over_the_top_at_300_°C_per_s": "1.1e+14", "log10_rate_constant_per_s": {"rev-vdW-DF2": [7.0, 8.3, 9.2], "r²SCAN+rVV10": [7.6, 8.8, 9.7], "optB88-vdW": [6.2, 7.6, 8.7], "RPBE": [12.3, 12.7, 13.0], "range": [6.1, 5.1, 4.3], "range_without_RPBE": [1.4, 1.2, 1.0]}}, "backward": {"rev-vdW-DF2_zero_point_change_to_the_top_eV": -0.03, "rev-vdW-DF2_prefactor_over_the_top_at_300_°C_per_s": "3.2e+14", "log10_rate_constant_per_s": {"rev-vdW-DF2": [2.5, 4.7, 6.2], "r²SCAN+rVV10": [3.2, 5.3, 6.7], "optB88-vdW": [2.9, 5.0, 6.5], "RPBE": [6.4, 7.9, 9.0], "range": [3.9, 3.2, 2.8], "range_without_RPBE": [0.7, 0.6, 0.5]}}}, "in_rev-vdW-DF2": {"apart": {"Co(iPr-amd)*": "Co to 2 Al and 2 Co; N to 1 Al and 1 Co; H to 1 Co", "Co(CH3CH(CH2)NC(CH3)NCH(CH3)CH3)*": "Co to 2 Al and 2 Co; C to 1 Al and 2 Co; H to 1 Co; N to 1 Al", "H*": "H to 2 Co"}, "along_the_path": {"before": {"eV_against_the_top_on_the_structures_mesh": -0.65, "parting_C14–H16_Å": 1.1, "bonded": "Co to 2 Al and 2 Co"}, "top": {"eV_against_the_top_on_the_structures_mesh": 0.0, "parting_C14–H16_Å": 1.57, "bonded": "Co to 2 Al and 2 Co; C to 1 Co; H to 1 Co"}, "after": {"eV_against_the_top_on_the_structures_mesh": -0.49, "parting_C14–H16_Å": 2.57, "bonded": "Co to 2 Al and 2 Co; C to 1 Al and 1 Co; H to 1 Al and 2 Co"}}, "at_the_top": {"bonds_to_the_slab_Å": {"Co1–Co(s)": [2.28, 2.32], "Co1–Al(s)": [2.46, 2.75], "C14–Co(s)": [2.22], "H16–Co(s)": [1.54]}, "own_bonds_Å": {"C2–C6": 1.5, "Co1–N7": 2.03, "C6–N7": 1.34, "N7–C8": 1.45, "C8–C10": 1.53, "C8–C14": 1.54, "Co1–N18": 1.97, "C6–N18": 1.33, "N18–C19": 1.46, "C19–C21": 1.53, "C19–C25": 1.53}, "bader_charge_e": -0.53, "bader_charges_e": {"Co1": 0.17, "C2": 0.01, "C6": 1.02, "N7": -1.14, "C8": 0.39, "C10": -0.0, "C14": -0.16, "N18": -1.14, "C19": 0.39, "C21": 0.02, "C25": 0.02}, "work_function_eV": {"clean": 5.01, "with_it": 4.01}, "d_band_centre_of_the_bonded_atoms_when_clean_eV": -0.72, "moment_of_the_cell_μB": 3.81, "largest_move_of_a_slab_atom_Å": 0.19, "wavenumbers_cm-1": "952i 42 47 58 70 74 95 100 102 126 140 156 171 191 225 244 253 269 273 324 341 364 376 404 417 451 504 534 552 622 734 796 812 863 894 902 923 938 973 1001 1003 1052 1087 1102 1106 1143 1155 1188 1245 1286 1287 1313 1336 1343 1346 1362 1383 1400 1404 1422 1424 1427 1433 1434 1440 1448 1485 1809 2779 2851 2892 2926 2934 2958 2960 2967 2991 3001 3007 3010 3013 3014 3030 3060", "structure_Å": "Co1 0.00 0.00 1.62; C2 0.60 -0.85 5.41; H3 0.11 -1.79 5.72; H4 1.68 -0.99 5.57; H5 0.26 -0.05 6.06; C6 0.31 -0.57 3.96; N7 0.70 -1.36 2.95; C8 1.50 -2.56 3.16; H9 1.25 -2.97 4.16; C10 3.00 -2.26 3.15; H11 3.26 -1.46 3.86; H12 3.33 -1.91 2.15; H13 3.59 -3.16 3.40; C14 1.12 -3.71 2.21; H15 0.05 -3.92 2.32; H16 1.96 -3.09 1.04; H17 1.69 -4.60 2.49; N18 -0.37 0.48 3.50; C19 -0.88 1.58 4.29; H20 -1.04 1.24 5.33; C21 -2.24 2.03 3.74; H22 -2.94 1.19 3.69; H23 -2.13 2.46 2.73; H24 -2.67 2.82 4.39; C25 0.12 2.74 4.31; H26 1.09 2.42 4.73; H27 0.31 3.09 3.28; H28 -0.26 3.59 4.89; Al(s) -1.26 1.87 0.05; Al(s) 1.07 -1.40 -0.10; Co(s) 1.07 1.06 -0.13; Co(s) -1.29 -0.60 -0.16; Co(s) 1.11 -3.84 -0.01"}}, "notes": ["Whatever has over nine atoms other than H is in a wider cell than the rest. Each energy is taken against its own cell's clean slab."], "doubts": ["Some of these results are doubtful; see the notes after them."], "notes_on_the_results": {"doubts": ["Co(iPr-amd)* has a moment, but r²SCAN+rVV10 would make the whole slab a magnet. So that method ran without spin, and its energy includes rev-vdW-DF2's change with spin, of -0.46 eV.", "Co(iPr-amd)* had the program's warning on its electronic state: unconfirmed state.", "Co(CH3CH(CH2)NC(CH3)NCH(CH3)CH3)* has a moment, but r²SCAN+rVV10 would make the whole slab a magnet. So that method ran without spin, and its energy includes rev-vdW-DF2's change with spin, of -0.38 eV.", "Co(CH3CH(CH2)NC(CH3)NCH(CH3)CH3)* had the program's warning on its electronic state: unconfirmed state.", "The top has a moment, but r²SCAN+rVV10 would make the whole slab a magnet. So that method ran without spin, and its energy includes rev-vdW-DF2's change with spin, of -0.44 eV."]}, "run_times": ["a search for a fragment's poses with the learned potential PET-MAD (140 atoms): 1,114 s on 16 vCPUs (AMD EPYC).", "a search for a step's saddles with the learned potential PET-MAD (140 atoms): 2,226 s on 16 vCPUs (AMD EPYC).", "rev-vdW-DF2 search for a saddle and its ends in our DFT code, with the learned potential PET-MAD choosing the steps, 2 runs (140 atoms): 2,655 to 3,808 s each on 16 vCPUs (AMD EPYC).", "rev-vdW-DF2 relaxation of a slab in our DFT code (112 atoms): 90 s on 16 vCPUs (AMD EPYC).", "rev-vdW-DF2 single point on a slab in our DFT code, with a search for lower electronic states, 4 runs (112 to 140 atoms): 39 to 2,692 s each on 16 vCPUs (AMD EPYC, Intel Xeon).", "r²SCAN+rVV10 single point on a slab in our DFT code, with a search for lower electronic states, 2 runs (112 to 140 atoms): 184 to 229 s each on 16 vCPUs (AMD EPYC).", "optB88-vdW single point on a slab in our DFT code, with a search for lower electronic states, 2 runs (112 to 140 atoms): 59 to 1,897 s each on 16 vCPUs (AMD EPYC, Intel Xeon).", "RPBE single point on a slab in our DFT code, with a search for lower electronic states, 2 runs (112 to 140 atoms): 37 to 1,227 s each on 16 vCPUs (AMD EPYC).", "searches for saddles and their ends with a learned potential, and not DFT (140 atoms): 21 s on one shared H100.", "rev-vdW-DF2 force constants of an adsorbate by finite differences in our DFT code, 5 runs (140 atoms): 1,535 to 3,009 s each on 16 vCPUs (AMD EPYC, Intel Xeon)."]}